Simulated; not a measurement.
{"formula": "AuSb", "space_group": "Cm", "property": "relaxed structure and formation energy", "method": {"name": "r²SCAN", "program": "dft", "known_error": "On compounds other than oxides and halides in our tests, it missed measured formation enthalpies by 0.06 eV per atom and volumes by 1.6% on average. Its competing phases and elements may have used any of our builds. Put on one zero, their energies agreed within 0.13 meV per atom in nine of ten, but about one magnetic run in fifty ended in another state."}, "notes": ["A learned potential took the relaxation's first steps, and DFT finished it. No distortion of lower symmetry was looked for, except any that an order of spins or orbitals brings, so the crystal may be unstable against one.", "The values with spin–orbit coupling rest on a further run, with no atom moved. All the others leave it out.", "The hull is built from a list of measured and predicted phases of these elements, in the same method. Most of those were relaxed by a learned potential and then loosely by DFT, which in a few left the potential's cell as it was.", "In our tests the cohesive energies of 22 transition metals missed by 0.4 eV per atom on average, and a compound carries its elements' errors in proportion.", "The states at the Fermi level are averaged over about 0.1 eV.", "A label such as Au1 counts that element's sites, in the structure's order.", "The formation energy is relative to fcc Au and rhombohedral Sb."], "caution": "Some of these results are doubtful; see the notes after them.", "values": {"formation_energy_eV_per_atom": -0.006, "energy_above_hull_meV_per_atom": 39, "cohesive_energy_eV_per_atom": 2.99, "band_gap_eV": 0.0, "states_at_fermi_level_per_eV_per_atom": 0.34, "unenhanced_sommerfeld_coefficient_mJ_per_K2_per_mol_of_atoms": 0.8, "density_g_per_cm3": 11.27, "volume_Å3_per_atom": 23.49, "magnetic_order": "none", "formation_energy_with_spin_orbit_eV_per_atom": -0.007, "band_gap_with_spin_orbit_eV": 0.0, "states_at_fermi_level_with_spin_orbit_per_eV_per_atom": 0.34, "dimensions_of_bonding": 3, "is_polar": true, "nearest_neighbours_Å": {"Au–Sb": 2.73}, "neighbours": {"Au1": "5 Sb (2 at 2.73, 2 at 2.74 and 1 at 2.95 Å) and 1 Au at 2.88 Å", "Au2": "3 Sb (2 at 2.80 and 1 at 2.94 Å) and 3 Au (2 at 2.84 and 1 at 2.88 Å)", "Au3": "4 Sb (1 at 2.74, 1 at 2.77 and 2 at 2.92 Å) and 2 Au at 2.84 Å", "Sb1": "4 Au (2 at 2.73, 1 at 2.74 and 1 at 2.94 Å) and 2 Sb at 3.13 Å", "Sb2": "3 Au (2 at 2.74 and 1 at 2.77 Å) and 3 Sb (1 at 3.01 and 2 at 3.13 Å)", "Sb3": "5 Au (2 at 2.80, 2 at 2.92 and 1 at 2.95 Å) and 1 Sb at 3.01 Å"}, "lowest_mixture_of_other_formulas": [{"formula": "AuSb2", "space_group": "Pa-3", "share_of_atoms": 0.75, "formation_energy_eV_per_atom": -0.059, "structure_is_from": "the Materials Project"}, {"formula": "Au", "share_of_atoms": 0.25}], "energy_above_that_mixture_meV_per_atom": 39}, "structure": {"cell": {"a": 12.206, "b": 4.01, "c": 6.98, "beta": 124.41}, "sites": [["Au", "2a", 0, 0, 0], ["Au", "2a", 0.1712, 0, 0.5002], ["Au", "2a", 0.5016, 0, 0.4867], ["Sb", "2a", 0.3512, 0, 0.0105], ["Sb", "2a", 0.6419, 0, 0.9673], ["Sb", "2a", 0.8279, 0, 0.4884]], "relaxed_in": "r²SCAN", "before_relaxation": {"source": "a calculated one from the Alexandria database", "space_group": "Cm", "cell": {"a": 12.213, "b": 4.086, "c": 7.011, "beta": 124.16}, "sites": [["Au", "2a", 0, 0, 0], ["Au", "2a", 0.1728, 0, 0.5014], ["Au", "2a", 0.5022, 0, 0.4851], ["Sb", "2a", 0.3497, 0, 0.006], ["Sb", "2a", 0.6416, 0, 0.9671], ["Sb", "2a", 0.8299, 0, 0.4881]]}}, "notes_on_the_results": {"notes": ["Another structure of this formula, one from Alexandria in space group Fm-3m, lies 12 meV per atom below the crystal. That structure has a formation energy of −0.017 eV per atom and 23.1 Å³ per atom, and is listed with 2 atoms in its primitive cell. On its own mesh of k-points, that structure's gap is zero in r²SCAN.", "No lower state came from starting with parallel spins."]}, "run_times": {"relaxation_and_ground_state": ["The learned potential PET-MAD, first guess at the structure, which DFT may not use (6 atoms): 11 s on 4 vCPUs (AMD EPYC).", "r²SCAN single point, 5 runs (6 atoms): from 16 s (240 k-points, light settings) to 49 s (576 k-points) on 4 vCPUs (Intel Xeon), summing to 2.5 min.", "r²SCAN relaxation (6 atoms, 288 k-points, 6 steps): 17 s on 16 vCPUs (Intel Xeon).", "r²SCAN single point with band energies (6 atoms, 320 k-points, bands at 418 k-points): 34 s on 16 vCPUs (Intel Xeon).", "r²SCAN single point with density of states (6 atoms, 135 k-points, 1,080-point k-mesh for the density of states): 21 s on 16 vCPUs (Intel Xeon).", "r²SCAN+SOC single point with density of states (6 atoms, 135 k-points, 1,080-point k-mesh for the density of states): 45 s on 16 vCPUs (Intel Xeon).", "Together these used 42 vCPU-minutes."]}}